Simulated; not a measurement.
{"formula": "Zn2SiO4", "space_group": "Pnma", "property": "point defect", "of": {"defect": "interstitial Si"}, "method": {"name": "DD-RSH-CAM supercell at one k-point, with the atoms held where r²SCAN left them after a search in PBEsol, and corrected for its size", "program": "VASP 6.6.1, with our DFT code for the band gap and the permittivities, and pydefect 0.10.1 for the correction", "known_error": "This sort of defect wasn't checked systematically, but donors' levels deeper than 0.1 eV were 0.4 eV from measured ones on average, and anion vacancies' 0.2 eV."}, "notes": ["Charges from +4 to 0 were calculated, in a supercell of 112 atoms whose images lie 12.1 Å apart. There, at one mean-value k-point, away from Γ, VASP relaxed 19 defect structures with PBEsol, and then, with r²SCAN, the best at each charge that the defect held. A relaxation stops, often at its first step in the second functional, once it is predicted to gain under 4 meV more in the first or 8 meV in the second, and that gain is counted. One that runs out of steps may have up to 50 meV left. The size correction (after Kumagai and Oba) uses a static permittivity of 6.2 to 6.8 by axis.", "In our tests on nine oxides of Zn, Cd or main-group metals, DD-RSH-CAM's gap was always wider than the measured one, by 0.7 eV on average. So this gap may be too wide, and levels may lie nearer one edge or both than is given.", "The remaining notes are on the crystal's structure and ground state.", "The measured crystal that matches it was made under high pressure, and may be only metastable at normal pressure.", "A real form can lie above another if it is made at high pressure or temperature. DFT can also misrank two forms, as r²SCAN puts rutile above anatase, and hcp Co above bcc.", "The gap in r²SCAN is typically 20 to 30% too narrow, by our tests."], "caution": "Some of these results are doubtful; see the notes after them.", "values": {"host_band_gap_eV": 7.05, "stable_charges": [4, 2, 0], "further_charges_may_be_stable": true, "transition_levels": [{"charges": "+4/+2", "above_valence_band_eV": 4.69, "below_conduction_band_eV": 2.36}, {"charges": "+2/0", "above_valence_band_eV": 5.49, "below_conduction_band_eV": 1.57}]}, "structure": {"cell": {"a": 10.279, "b": 6.657, "c": 5.064}, "sites": [["Zn", "8d", 0.156, 0.0004, 0.1755], ["Si", "4c", 0.4079, 0.25, 0.1767], ["O", "4c", 0.0606, 0.25, 0.2383], ["O", "4c", 0.3878, 0.25, 0.8567], ["O", "8d", 0.1629, 0.5497, 0.795]], "relaxed_in": "r²SCAN", "starting_structure": "a measured one from the Crystallography Open Database"}, "ground_state": {"method": "r²SCAN", "program": "our DFT code", "energy_above_hull_meV_per_atom": 14, "magnetic_order": "none"}, "notes_on_the_results": {"notes": ["VASP then ran DD-RSH-CAM on five of the defect's structures and on the perfect cell, with the atoms held. Those are the states that were stable in r²SCAN or might become so, and the hybrid hasn't tested any other charge. The valence-band top is the perfect cell's highest level, moved by r²SCAN's step from its k-point to the true top, and the gap of 7.1 eV is DD-RSH-CAM's by our DFT code. DD-RSH-CAM's share of exact exchange falls from 100% at short range to 33% at long range, which is the inverse of the crystal's electronic permittivity, and is half way between at 0.3 Å.", "As the Fermi level rises through the gap, the defect's charge goes from +4 to +2, then 0. (+4/+2) lies 4.69 eV above the valence-band top and 2.36 eV below the conduction-band bottom. It takes more than one electron at once (negative U), and there the charge +3 lies 0.47 eV higher. (+2/0) lies 5.49 eV above the valence-band top and 1.57 eV below the conduction-band bottom. It takes more than one electron at once (negative U), and there the charge +1 lies 1.41 eV higher. No negative state was found to be stable in the gap.", "Counting from the valence-band top, the study from r²SCAN's energies, in HSE06's gap of 4.7 eV, has (+4/+2) at 2.81 eV; (+2/0) unsettled at 3.69 eV. That puts (+4/+2) 1.89 eV below HSE06's conduction-band bottom.", "At a charge of +2, it has 3 O at 1.73 to 1.79 Å, and one Zn atom has moved 3.1 Å away from it. At a charge of 0, it has 3 O at 1.59 to 1.83 Å, and one O atom has moved 1.5 Å off its site. At a charge of +4, it has 4 O at 1.62 to 1.71 Å, and one Zn atom has moved 3.2 Å away from it.", "At a charge of 0, DD-RSH-CAM leaves a force of 1.0 eV/Å, net of any in the perfect cell, on an atom, so that state might gain up to some tenths of an eV by relaxing.", "No run was made at a negative charge, since the search stops where PBEsol shows no level of the defect's own for more electrons, so such a state isn't ruled out.", "Only its likeliest places were calculated, so a lower one may have been missed. At a charge of +2 and +4 it has pushed one Zn so far that it may have taken that atom's site, and left that atom as the interstitial. The two may then cost less apart. Only the nearest neighbours are listed, so longer bonds may be left out.", "The remaining notes are on the crystal's structure and ground state.", "The crystal lies 14 meV per atom above another structure of this formula, a measured one (COD 9007627) in space group R-3."]}, "run_times": {"this_property": ["Our DFT code, r²SCAN DFPT permittivity and Born charges with their ground state (28 atoms, 36 k-points, further k-points of its own for the field's response): 27 s on 16 vCPUs (AMD EPYC).", "Our DFT code, RPA@r²SCAN dielectric matrix at one q-point with its ground state (28 atoms, 2 k-points, 1,446 empty bands, 150 eV screening cutoff): 46 s on 16 vCPUs (AMD EPYC).", "Our DFT code, DD-RSH-CAM single point (28 atoms, 18 k-points): 70 s on 16 vCPUs (AMD EPYC).", "Our DFT code, r²SCAN single point (28 atoms, 36 k-points): 15 s on 4 vCPUs (AMD EPYC).", "Our DFT code, HSE06 single point (28 atoms, 18 k-points): 49 s on 16 vCPUs (AMD EPYC).", "Our DFT code, r²SCAN single point with band energies (28 atoms, 64 k-points, bands at 4 k-points): 20 s on 4 vCPUs (AMD EPYC).", "Our DFT code, r²SCAN DFPT Γ-point phonons, permittivity and Born charges with their ground state (28 atoms, 36 k-points, further k-points of its own for the field's response): 82 s on 16 vCPUs (AMD EPYC).", "pydefect, finite-size charge corrections, 22 runs: 2 to 3 s each on 4 vCPUs (AMD EPYC), summing to 55 s.", "Its runs, timed or not, include those on the perfect crystal, and the semilocal search for the defect's structures."]}}